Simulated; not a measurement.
{"formula": "PbBiIO6", "space_group": "P312", "property": "spin–orbit splittings at the band edges", "method": {"name": "r²SCAN with spin–orbit coupling", "program": "dft", "known_error": "In our tests on 11 semiconductors with no atom heavier than tellurium, r²SCAN's split-off energies were typically 5% under the measured ones (in Carrier and Wei, arXiv:cond-mat/0403409), while its gaps are usually too narrow, and its spin splittings have had only one test against measurement (Sakano et al., arXiv:1205.3005)."}, "notes": ["The bands, and so the gap, were made self-consistent with spin–orbit coupling, with no atom moved.", "Coordinates of k are in the reciprocal axes of the conventional cell.", "The remaining notes are on the crystal's structure and ground state.", "With spin–orbit coupling a gap in r²SCAN is usually too narrow, so it needn't be nearer the real one than the gap without."], "structure": {"cell": {"a": 5.749, "c": 5.072}, "sites": [["Pb", "1a", 0, 0, 0], ["Bi", "1d", "1/3", "2/3", 0.5], ["I", "1f", "2/3", "1/3", 0.5], ["O", "6l", 0.399, 0.0588, 0.7125]], "relaxed_in": "r²SCAN", "starting_structure": "a calculated one from the Alexandria database"}, "values": {"r²SCAN_gap_without_the_coupling_eV": 2.23, "r²SCAN_gap_with_the_coupling_eV": 1.89, "valence_top_at": "Γ", "conduction_bottom_at": "near k = (0.67, −0.33, 0.16)", "valence_spin_splitting_meV": 0, "valence_spin_splitting_coefficient_α_eV_Å": "under 0.05", "conduction_spin_splitting_meV": 380}, "ground_state": {"method": "r²SCAN", "program": "dft", "energy_above_hull_meV_per_atom": 74, "magnetic_order": "none"}, "notes_on_the_results": {"notes": ["Without the coupling, neither edge is a threefold level that lies clear of the other bands, so no split-off energy is given.", "Spins at the valence edge: the band's two branches lie within 1 meV of each other. Near Γ they have no splitting that is linear in k, or one with a coefficient under 0.05 eV Å. The fit gives about 0.009, which is too small to be resolved here.", "Spins at the conduction edge: the band's two branches lie 383 meV apart, with their spins along [0 0 1]. The edge is a valley away from the k-points at which time reversal makes them meet, so it has no linear coefficient.", "The remaining notes are on the crystal's structure and ground state.", "Without spin–orbit coupling, a wide gap in r²SCAN of an oxide of Bi is typically within about 10% of the measured edge of absorption."]}, "run_times": {"this_property": ["r²SCAN+SOC single point with band energies (9 atoms, 80 k-points, with a search for the band edges over many further k-points): 26 s on 16 vCPUs (AMD EPYC)."]}}